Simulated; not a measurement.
{"title": "Selective deposition: the packing of a layer of BuCHCH₂ [1-hexene] on bare TiN(100)", "series": [{"series": "Selective deposition: a layer of BuCHCH₂ [1-hexene] on each surface", "what_changes": "the surface"}, {"series": "Selective deposition: a layer of each inhibitor on bare TiN(100)", "what_changes": "the inhibitor"}], "layer": "a layer of C₆H₁₁ from BuCHCH₂, held by C–Ti bonds", "equation": "BuCHCH₂ → C₆H₁₁* + ½ H₂", "notation": "A star marks what is bound to the surface.", "method": {"slab": "The slab was cut from the bulk crystal, with 4 atomic layers. The lowest 2 are held at the bulk's places. Its pattern was then repeated in a wider cell. For this record DFT relaxed all but the 80 held atoms of the slab's 160 (Ti₈₀N₈₀), in a periodic cell of 13.36 by 13.36 Å at 90° (1.78 nm²) that is 25 Å high.", "dft": "Plane-wave PAW DFT, with a cutoff of 510 eV (around which the plane waves fade out), a 2×2 mesh of k-points shifted from Γ by 0.5 and 0.5 of a step, Gaussian smearing of 0.2 eV and a dipole correction. Each gas is one molecule in a box, at the same cutoff. Structures were converged on r²SCAN+rVV10's own forces, nearly always to 0.04 eV/Å, and to 0.1 unless a doubt says otherwise, by our optimiser, in which a learned potential only chooses the next point. Each energy is then a single point with a search for lower electronic states, magnetic ones included. The values in optB88-vdW, rev-vdW-DF2 and RPBE are such single points on r²SCAN+rVV10's structures, and not those methods' own minima or saddles. RPBE has no dispersion term, so can put a state that dispersion binds, as it does a large adsorbed molecule, far too high.", "form": "Its form is the product of a first reaction on the clean face: scission of one of its C–H bonds on the face's metal atoms. The hydrogen that it leaves on the face is taken to go as H₂, with no barrier calculated. The fragment may well go on to lose more, which this layer leaves out.", "search": "Molecules were added one at a time, from 693 starts in all, which the potential PET-MAD (PET-MAD-S 1.6, learned from r²SCAN without spin), with D3(BJ) added, relaxed and ranked. The molecules could change their sites, and evenly spaced starts were tried too. The best were also annealed from 450 K with a second learned potential. At each listed coverage DFT took a few steps from the best few of each search, and relaxed the lowest. A lower packing may exist."}, "known_errors": ["This method's transition states missed our check against measurements: r²SCAN+rVV10 put 18 of 19, mostly of small molecules on silicon and metals, lower against the gas than experiments do, and was off by 0.38 eV on average (76% of their mean size, or 3.7 decades in a rate at 250 °C), and rev-vdW-DF2 by 0.30 eV (59%). A second check judged r²SCAN+rVV10's mean errors by pass marks that we fixed beforehand. Its measurements are mostly of small molecules, and its desorptions mostly of weakly bound ones, near 200 K. The 55 free-energy barriers to desorption from metals were 22% off, mostly too high, which passes, but is no better than guessing one value for all (rev-vdW-DF2 was 30% off, mostly too low, and misses). Without Au and Ag r²SCAN+rVV10's error is 32%, which would miss. The 31 on bare oxides and graphite were 18% off, which passes (rev-vdW-DF2 was 29% off, and misses). The 20 prefactors of desorption were 1.5 decades off, mostly too high, which only just passes, but is no better than guessing one value for all. The 16 free-energy barriers to a first reaction on metals were 26% off, mostly too low, which misses (rev-vdW-DF2 was 26% off, mostly too low, and misses). The 14 free-energy barriers to a layer's decomposition on metals were 51% off, mostly too high, which misses, and is no better than guessing one value for all (rev-vdW-DF2 was 50% off, and misses). The worst was four times too high, in a perfect layer that left its fragments no free site, and 3 more layers gave no value. The 10 chances that a precursor reacts at a collision were 4.2 decades off, too high in 8, which misses, and is no better than guessing one value for all (rev-vdW-DF2 was 4.0 decades off, too high in 8, and misses). About half of those references are our estimates from the dose that saturates a face, whereas the calculation is for its best site. The 12 chances that H₂ or CH₄ reacts at a collision with a metal were 1.6 decades off, too high in 12, which passes (rev-vdW-DF2 was 1.0 decades off, too high in 10, and passes). The 43 full layers' densities were 27% off, which misses. On metals the outcome was right for 42 of 43 molecules that react on heating, and 18 of 27 that leave whole, which misses. Another 5 of its slowest cases hadn't ended. No rate was checked for a precursor of Mo, Ru or Hf, on a native oxide, or for any precursor on a layer.", "Of 30 random early layers that were searched again, twice as hard and from another seed, 28 (nine on conductors) were compared in r²SCAN+rVV10, as the other two had since been given another form. The full layer's count changed in 10 (36%), by one molecule in seven and by two in three, so its density is rough. At the same coverage the mean energy of adding moved by 0.05 eV on average (4% of its mean size), either way. The first molecule's moved by over 0.1 eV in five, and by 0.69 eV (32%) at most.", "Every molecule takes one form, that of the first on the clean face, and counts only if it lies about as close to the face as that. Later reactions, such as further bonds to the face or cross-links, are left out, as are the barriers to adding each molecule. The cell holds a whole number of molecules, so the density comes in steps of 0.56 per nm². A real layer has disorder and gaps that so small a cell can't show.", "Energies are electronic ones, extrapolated to no smearing, with no zero-point, thermal or entropy terms and no spin–orbit coupling. They hold for this slab and coverage, and the slab's size wasn't varied for this case.", "These are calculated steps on ideal slabs, and no forecast of whether or where a film grows, even where the methods agree. A rule that we built on such steps called 22 of 50 published cases of selective deposition rightly (44%), where always saying “no selectivity” gets 25."], "doubts": ["Some of these results are doubtful; see the notes after them."], "coverages": {"about": "An energy of adding is the equation's, for each molecule that was added since the row before, and is negative where that is favourable. Heights are those of each molecule's top atom above the clean face's four highest heavy atoms. The hidden share and the widest opening (a circle's diameter) are of the molecules' van der Waals spheres, seen from straight above. The spacing is the mean distance to the nearest molecule's foot. Charges are Bader's, for each molecule's largest fragment. All but the energies are r²SCAN+rVV10's.", "in_order": [{"molecules": 0, "per_nm2": 0.0, "dipole_e_Å": -0.25, "work_function_eV": 2.81}, {"molecules": 1, "per_nm2": 0.6, "energy_of_adding_eV": {"r²SCAN+rVV10": -0.74, "rev-vdW-DF2": -0.48, "optB88-vdW": -0.66, "RPBE": 0.84}, "bonds_to_the_face": {"C–Ti": {"for_each_molecule": 2.0, "mean_Å": 2.43}}, "heights_Å": [4.2], "spacing_Å": 13.4, "hidden_share": 0.22, "widest_opening_Å": 10.6, "charge_e": -0.61, "dipole_e_Å": -0.36, "work_function_eV": 2.91}, {"molecules": 2, "per_nm2": 1.1, "bonds_to_the_face": {"C–Ti": {"for_each_molecule": 2.0, "mean_Å": 2.43}}, "heights_Å": [4.2, 5.9], "spacing_Å": 6.0, "hidden_share": 0.42, "widest_opening_Å": 8.0, "charge_e": -0.59, "dipole_e_Å": -0.5, "work_function_eV": 3.04}, {"molecules": 3, "per_nm2": 1.7, "bonds_to_the_face": {"C–Ti": {"for_each_molecule": 2.0, "mean_Å": 2.42}}, "heights_Å": [4.2, 6.1, 6.4], "spacing_Å": 6.1, "hidden_share": 0.59, "widest_opening_Å": 6.4, "charge_e": -0.58, "dipole_e_Å": -0.64, "work_function_eV": 3.17}, {"molecules": 4, "per_nm2": 2.2, "bonds_to_the_face": {"C–Ti": {"for_each_molecule": 2.0, "mean_Å": 2.41}}, "heights_Å": [5.6, 6.0, 6.1, 6.4], "spacing_Å": 6.1, "hidden_share": 0.76, "widest_opening_Å": 4.0, "charge_e": -0.57, "dipole_e_Å": -0.77, "work_function_eV": 3.29}, {"molecules": 5, "per_nm2": 2.8, "bonds_to_the_face": {"C–Ti": {"for_each_molecule": 2.0, "mean_Å": 2.41}}, "heights_Å": [5.9, 6.0, 6.1, 6.1, 6.4], "spacing_Å": 5.1, "hidden_share": 0.89, "widest_opening_Å": 1.9, "charge_e": -0.56, "dipole_e_Å": -0.84, "work_function_eV": 3.36}, {"molecules": 6, "per_nm2": 3.4, "is": "the full layer", "bonds_to_the_face": {"C–Ti": {"for_each_molecule": 2.0, "mean_Å": 2.41}}, "heights_Å": [6.2, 6.2, 6.2, 6.2, 6.3, 6.3], "spacing_Å": 4.5, "hidden_share": 0.97, "widest_opening_Å": 0.5, "charge_e": -0.55, "dipole_e_Å": -0.89, "work_function_eV": 3.4}, {"molecules": 7, "per_nm2": 3.9, "is": "one more than the full layer", "bonds_to_the_face": {"C–Ti": {"for_each_molecule": 1.4, "mean_Å": 2.31}}, "heights_Å": [6.1, 6.2, 6.2, 6.6, 7.4, 7.9, 9.0], "spacing_Å": 4.2, "hidden_share": 0.98, "widest_opening_Å": 0.9, "charge_e": -0.52, "dipole_e_Å": -1.4, "work_function_eV": 3.88}]}, "full_layer": {"criterion": "By our own criterion the layer is full once further molecules would each gain over 0.5 eV less than the first, on average. That is the least limit that we use.", "molecules": 6, "per_nm2": 3.4, "count_by_each_method_among_the_listed_coverages": {"r²SCAN+rVV10": 6, "rev-vdW-DF2": 6, "optB88-vdW": 6, "RPBE": 4}}, "values": [{"quantity": "the energy of adding the first molecule", "eV": {"r²SCAN+rVV10": -0.74, "rev-vdW-DF2": -0.48, "optB88-vdW": -0.66, "RPBE": 0.84}, "agreement": "The slab's 3 methods with dispersion agree on the sign, and span 0.26 eV, or 35% of r²SCAN+rVV10's value. RPBE, without dispersion, has the opposite sign to r²SCAN+rVV10."}, {"quantity": "the mean energy of adding a molecule, up to the full layer", "eV": {"r²SCAN+rVV10": -0.63, "rev-vdW-DF2": -0.4, "optB88-vdW": -0.62, "RPBE": 1.09}, "agreement": "The slab's 3 methods with dispersion agree on the sign, and span 0.23 eV, or 37% of r²SCAN+rVV10's value. RPBE, without dispersion, has the opposite sign to r²SCAN+rVV10."}], "notes": ["On a 3×3 mesh of k-points, r²SCAN+rVV10 moves the first molecule's energy by -0.05 eV (7%).", "On a 3×3 mesh of k-points, r²SCAN+rVV10 moves the full layer's mean energy by -0.03 eV (5%).", "optB88-vdW's values are less sure, since the program warned of the cell with 2 molecules, the cell with 3 molecules, the cell with 4 molecules, the cell with 5 molecules, the cell with 6 molecules, the cell with 7 molecules and the layer with a hole (density in vacuum).", "rev-vdW-DF2's values are less sure, since the program warned of the cell with 2 molecules, the cell with 3 molecules, the cell with 4 molecules, the cell with 5 molecules, the cell with 6 molecules, the cell with 7 molecules and the layer with a hole (density in vacuum).", "RPBE's values are less sure, since the program warned of the cell with 2 molecules, the cell with 3 molecules, the cell with 4 molecules, the cell with 5 molecules, the cell with 6 molecules, the cell with 7 molecules and the layer with a hole (density in vacuum)."], "structure": {"about": "The full layer as r²SCAN+rVV10 relaxed it, in Å, without the hydrogens on carbon. The vacuum lies along +z.", "cell_in_the_plane": [[13.36, 0.0], [0.0, 13.36]], "molecules": ["C 6.33 6.90 14.68; C 6.32 8.30 14.90; C 5.26 9.16 14.83; C 5.31 10.52 15.46; C 4.97 10.49 16.96; C 4.82 11.88 17.56", "C 6.33 0.22 14.68; C 6.32 1.62 14.90; C 5.26 2.48 14.83; C 5.31 3.84 15.46; C 4.97 3.81 16.96; C 4.82 5.21 17.55", "C 10.64 5.58 14.68; C 10.68 6.98 14.88; C 9.60 7.85 14.84; C 9.68 9.20 15.48; C 9.36 9.17 16.98; C 9.22 10.56 17.59", "C 10.64 -1.10 14.68; C 10.68 0.30 14.88; C 9.60 1.17 14.84; C 9.68 2.52 15.48; C 9.36 2.49 16.98; C 9.22 3.88 17.59", "C 2.05 1.45 14.65; C 1.93 2.84 14.91; C 0.82 3.64 14.83; C 0.81 5.01 15.44; C 0.37 5.00 16.91; C 0.28 6.39 17.51", "C 2.05 8.13 14.65; C 1.93 9.52 14.91; C 0.82 10.32 14.83; C 0.81 11.69 15.44; C 0.37 11.68 16.91; C 0.28 13.07 17.51"], "atoms_of_the_face_that_they_are_bonded_to": "Ti 2.64 1.33 12.41; Ti 1.33 10.67 12.34; Ti 6.68 0.00 12.41; Ti 9.39 1.33 12.37; Ti 2.64 8.01 12.41; Ti 5.34 9.34 12.37; Ti 10.71 12.02 12.39; Ti 1.33 3.99 12.34; Ti 6.68 6.68 12.41; Ti 9.39 8.01 12.37; Ti 5.34 2.66 12.37; Ti 10.71 5.35 12.39"}, "notes_on_the_results": {"doubts": ["By r²SCAN+rVV10 this form wouldn't be taken up in 100 s at 100 Pa and then stay for a second, between 100 and 300 °C, so the layer may not form.", "At 200 °C, with the inhibitor at 100 Pa and what it gives off at 0.1 Pa, this layer's free energy is about 0.3 eV a cell above that of a layer of 4 molecules, by r²SCAN+rVV10 and a lone molecule's thermal terms. So it would fill only with more of the inhibitor, or less of that gas.", "The program warned of the cell with 2 molecules (density in vacuum).", "The program warned of the cell with 3 molecules (density in vacuum).", "The program warned of the cell with 4 molecules (density in vacuum).", "The program warned of the cell with 5 molecules (density in vacuum).", "The program warned of the cell with 6 molecules (density in vacuum).", "The program warned of the cell with 7 molecules (density in vacuum)."]}, "run_times": ["search for a layer's packing with the learned potential PET-MAD and D3(BJ), 9 runs (177 to 313 atoms): 330 to 1,847 s each on 32 vCPUs (Intel Xeon).", "r²SCAN+rVV10 relaxation, with the learned potential PET-MAD choosing the steps, 3 runs (160 to 245 atoms): 111 to 431 s each on 16 vCPUs (AMD EPYC, Intel Xeon).", "r²SCAN+rVV10 single point, with a search for lower electronic states, 12 runs (160 to 313 atoms): 882 to 4,374 s each on 16 vCPUs (AMD EPYC, Intel Xeon).", "anneals by molecular dynamics, and relaxations with a learned potential, and not DFT, 9 runs (177 to 313 atoms): 150 to 202 s each on one shared H100.", "r²SCAN+rVV10 start of a relaxation, with the learned potential PET-MAD choosing the steps, 44 runs (177 to 313 atoms): 194 to 1,703 s each on 16 vCPUs (AMD EPYC, Intel Xeon).", "r²SCAN+rVV10 relaxation of a molecule in the DFT code, with the learned potential PET-MAD choosing the steps, 2 runs (2 to 18 atoms): 13 to 35 s each on 8 vCPUs (AMD EPYC, Intel Xeon).", "r²SCAN+rVV10 single point of a molecule in the DFT code, with a search for lower electronic states, 2 runs (2 to 18 atoms): 14 to 77 s each on 8 vCPUs (AMD EPYC, Intel Xeon).", "search for a layer's weakest molecule with the learned potential PET-MAD and D3(BJ) (262 atoms): 114 s on 16 vCPUs (AMD EPYC).", "rev-vdW-DF2 single point, with a search for lower electronic states, 8 runs (160 to 279 atoms): 233 to 1,159 s each on 16 vCPUs (AMD EPYC, Intel Xeon).", "optB88-vdW single point, with a search for lower electronic states, 8 runs (160 to 279 atoms): 386 to 2,472 s each on 16 vCPUs (AMD EPYC, Intel Xeon).", "RPBE single point, with a search for lower electronic states, 8 runs (160 to 279 atoms): 358 to 757 s each on 16 vCPUs (AMD EPYC, Intel Xeon).", "rev-vdW-DF2 single point of a molecule in the DFT code, with a search for lower electronic states, 2 runs (2 to 18 atoms): 14 to 19 s each on 8 vCPUs (AMD EPYC).", "optB88-vdW single point of a molecule in the DFT code, with a search for lower electronic states, 2 runs (2 to 18 atoms): 14 to 20 s each on 8 vCPUs (AMD EPYC).", "RPBE single point of a molecule in the DFT code, with a search for lower electronic states, 2 runs (2 to 18 atoms): 7 to 11 s each on 8 vCPUs (AMD EPYC).", "r²SCAN+rVV10 single point, with a search for lower electronic states, 3 runs (160 to 262 atoms): 826 to 1,040 s each on 32 vCPUs (AMD EPYC)."]}